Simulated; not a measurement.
{"formula": "MnPd3Pt4", "space_group": "C2/m", "property": "magnetic ground state among collinear orders", "method": {"name": "r²SCAN", "program": "dft", "known_error": "On metals of V to Ni other than oxides and halides in our tests, it told rightly whether a magnet has a net moment or is an antiferromagnet in 82 of 96, made strong magnets' net moments 14% too large on average, and gave moments to 13 of 22 that have no magnetic order. Its competing phases and elements may have used any of our builds. Put on one zero, their energies agreed within 0.13 meV per atom in nine of ten, but about one magnetic run in fifty ended in another state."}, "notes": ["The moments are spins alone, and a site's is that within a sphere whose radius is about 0.4 of its atom's shortest bond.", "The values with spin–orbit coupling rest on a further run, with no atom moved and the spins started along c. All the others leave it out.", "Plain r²SCAN's moments in the antiferromagnetic metals that we tested were about right where the measured ones are large, but 1 to 2 μB too high where those are about 2 μB or less. Plain r²SCAN also gives moments, small or large, to many metals that have no magnetic order."], "caution": "Some of these results are doubtful; see the notes after them.", "structure": {"cell": {"a": 18.252, "b": 2.775, "c": 4.757, "beta": 94.87}, "sites": [["Mn", "2a", 0, 0, 0], ["Pd", "2d", 0, 0.5, 0.5], ["Pd", "4i", 0.2512, 0, 0.751], ["Pt", "4i", 0.1234, 0, 0.3765], ["Pt", "4i", 0.3782, 0, 0.1226]], "relaxed_in": "r²SCAN", "starting_structure": "a calculated one from the Alexandria database"}, "values": {"magnetic_order": "antiferromagnetic", "kind_of_order_is_decided_in_this_method": true, "net_moment_μB_per_formula_unit": 0.0, "site_moments_μB": {"Mn": [4.12, -4.12]}, "with_spin_orbit": {"sizes_of_spin_moments_μB": {"Mn": 4.11}}, "without_it_on_the_same_k_points": {"sizes_of_spin_moments_μB": {"Mn": 4.12}}, "list_of_orders": [{"order": "the ground state's order (spins opposed in all of the Mn–Mn pairs at 2.79 Å, none at 4.76 Å and half at 9.22 Å)", "energy_meV_per_magnetic_atom": -57}, {"order": "spins opposed in all of the Mn–Mn pairs at 2.79 Å, all at 4.76 Å and half at 9.22 Å", "energy_meV_per_magnetic_atom": -27}, {"order": "spins opposed in half of the Mn–Mn pairs at 2.79 Å, all at 4.76 Å and 3/4 at 9.22 Å", "energy_meV_per_magnetic_atom": -18.9}, {"order": "spins opposed in half of the Mn–Mn pairs at 2.79 Å, none at 4.76 Å and 3/4 at 9.22 Å", "energy_meV_per_magnetic_atom": -15.4}, {"order": "parallel spins", "energy_meV_per_magnetic_atom": 0}]}, "ground_state": {"method": "r²SCAN", "program": "dft", "energy_above_hull_meV_per_atom": 26}, "notes_on_the_results": {"notes": ["By their coarse meshes of k-points, the list's energies can be several meV off.", "Another structure of this formula, one from Alexandria in space group I4/mmm, lies 20 meV per atom below the crystal.", "Spins are opposed in all of the Mn–Mn pairs at 2.78 Å. The spins form alternating (110) layers, 2.7 Å apart.", "This is the lowest state found from nine collinear starts. The list's distances and energies, per Mn, are from rougher runs with fewer k-points, on the structure relaxed from parallel spins. With the two compared states relaxed and with the full k-points, this state lies 56 meV per Mn below parallel spins. The list leaves out further states, from +10.3 up."]}}